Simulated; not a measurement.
{"formula": "Cr2O3", "space_group": "R-3c", "property": "the band gap in LAK, TASK, mTASK or HLE17, semilocal stand-ins for a hybrid", "method": {"name": "a meta-GGA made for gaps, starting from the crystal as relaxed in r²SCAN+U (U = 1 eV on Cr)", "program": "VASP 6.6.1", "settings": {"functional": "TASK"}, "run_in": "TASK", "in_general": "Each meta-GGA is self-consistent on the ground state's structure and magnetic order, without spin–orbit coupling. In our tests against measured gaps, mean errors for s–p semiconductors and wide-gap insulators were: TASK +0.1 and −0.5 eV, mTASK +0.4 and +0.5, LAK −0.2 and −2.4, HLE17 −0.3 and −1.7, and r²SCAN −0.6 and −2.5. All were low for oxides with empty d shells, and TASK averaged −0.7 in oxides and fluorides. VASP gives the levels, and our own scripts find the band edges. Any check in GPAW calls Libxc through a wrapper of our own for LAK and HLE17, and makes some of its PAW files afresh."}, "values": {"band_gap_in_TASK_in_eV": 2.19, "excess_of_the_least_direct_gap_over_the_band_gap_in_TASK_in_eV": 0.04}, "structure": {"cell": {"a": 4.966, "c": 13.635}, "sites": [["Cr", "12c", 0, 0, 0.1525], ["O", "18e", 0.3057, 0, 0.25]], "relaxed_in": "r²SCAN+U (U = 1 eV on Cr)", "starting_structure": "a measured one from the Crystallography Open Database"}, "notes_on_the_results": {"notes": ["Band gap in TASK, by VASP, on the structure and in the magnetic order that r²SCAN+U gave: 2.19 eV, indirect, from a point near k = (0.2, 0.2, 0) to a point near k = (0, 0.39, 0.7). The least direct gap is 2.24 eV, at the zone-boundary point k = (0, 0.5, 1). Here k is in the reciprocal axes of the conventional cell.", "Band gap in r²SCAN+U itself, by our DFT code in the ground state: 3.03 eV, indirect, from a point near k = (0.2, 0.2, 0) to a point near k = (0, 0.37, 0.67).", "Moments within atomic spheres in TASK: Cr 2.50 μB (r²SCAN+U has 2.40)."]}, "run_times": {"this_calculation": ["VASP, TASK ground state and band-edge search, including its r²SCAN start (10 atoms, 98 k-points, spin-polarised): 7.1 min on 16 vCPUs (AMD EPYC)."]}}